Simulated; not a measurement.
{"formula": "HgZnTe2", "space_group": "P-4m2", "property": "point defect", "of": {"defect": "F on Te's site"}, "method": {"name": "HSE06 supercell at one k-point, with the atoms held where r²SCAN+rVV10 left them after a search in PBEsol, and corrected for its size", "program": "VASP 6.6.1, with our DFT code for the band gap and the permittivities, and pydefect 0.10.1 for the correction"}, "notes": ["Only the nearest neighbours are listed, so longer bonds may be left out.", "The remaining notes are on the crystal's structure and ground state.", "The ground state's two gaps alone don't show whether spin–orbit coupling has inverted the bands.", "Without spin–orbit coupling, a narrow gap in r²SCAN+rVV10 of a compound of Sb, Te, Hg or Tl can be too wide as well as too narrow.", "With spin–orbit coupling a gap in r²SCAN+rVV10 is usually too narrow, unless the bands are inverted, so it needn't be nearer the real one than the gap without."], "caution": "Some of these results are doubtful; see the notes after them.", "values": {"host_band_gap_eV": 0.97, "stable_charges": [1, -1], "transition_levels": [{"charges": "+1/-1", "above_valence_band_eV": 0.74, "below_conduction_band_eV": 0.23}]}, "structure": {"cell": {"a": 4.439, "c": 6.341}, "sites": [["Hg", "1a", 0, 0, 0], ["Zn", "1c", 0.5, 0.5, 0.5], ["Te", "2g", 0, 0.5, 0.2717]], "relaxed_in": "r²SCAN+rVV10", "starting_structure": "a calculated one from the Materials Project"}, "ground_state": {"method": "r²SCAN+rVV10", "program": "our DFT code", "energy_above_hull_meV_per_atom": 11, "magnetic_order": "none"}, "notes_on_the_results": {"notes": ["Charges from +1 to −3 were calculated, in a supercell of 48 atoms whose images lie 11.8 Å apart. There, at one mean-value k-point, away from Γ, VASP relaxed 21 defect structures with PBEsol, and then, with r²SCAN+rVV10, the best at each charge that the defect held. A relaxation stops, often at its first step in the second functional, once it is predicted to gain under 4 meV more in the first or 8 meV in the second, and that gain is counted. One that runs out of steps may have up to 50 meV left. The size correction (after Kumagai and Oba) uses a static permittivity of 14.2 to 17.1 by axis. Across a direct gap of only 0.54 eV that permittivity may be too large, and so the correction too small.", "VASP then ran HSE06 on four of the defect's structures and on the perfect cell, with the atoms held. Those are the states that were stable in r²SCAN or might become so, and the hybrid hasn't tested any other charge. The valence-band top is the perfect cell's highest level, moved by r²SCAN's step from its k-point to the true top, and the gap of 1.0 eV is HSE06's by our DFT code. These values leave out spin–orbit coupling, which narrows the ground state's gap by 0.25 eV.", "As the Fermi level rises through the gap, the defect's charge goes from +1 to −1. (+1/−1) lies 0.74 eV above the valence-band top and 0.23 eV below the conduction-band bottom. It takes more than one electron at once (negative U), and there the charge 0 lies 0.22 eV higher by a hydrogen-like estimate.", "Counting from the valence-band top, the study from r²SCAN+rVV10's energies, in the same gap, has (+1/−1) at 0.48 eV.", "At a charge of +1, it has 2 Zn at 2.00 Å, where Te had 2 Zn at 2.65 Å and 2 Hg at 2.81 Å (of which 2 Hg are now 4.06 to 4.08 Å away), and lies 0.9 Å off the site. At a charge of −1, it has 2 Zn at 2.01 Å, where Te had 2 Zn at 2.65 Å and 2 Hg at 2.81 Å (of which 2 Hg are now 3.12 to 3.17 Å away), and lies 1.3 Å off the site, and 2 Hg atoms have moved 0.8 to 0.9 Å towards the defect's site.", "The remaining notes are on the crystal's structure and ground state.", "Another structure of this formula, one built by analogy in space group I-42d, lies 8 meV per atom below the crystal."], "on_the_method": {"known_error": "Twenty donors' levels were 0.13 eV from measured ones on average, but the eight deeper than 0.1 eV were 0.3 off and the worst 1.2."}}, "run_times": {"this_property": ["Our DFT code, r²SCAN single point, 2 runs (4 atoms): 7 s (72 k-points) and 8 s (294 k-points) on 4 vCPUs (AMD EPYC).", "Our DFT code, r²SCAN single point with band energies, 2 runs (4 atoms, 245 k-points): 7 s (bands at 3 k-points) and 15 s (bands at 100 k-points) on 4 vCPUs (AMD EPYC).", "Our DFT code, HSE06 single point (4 atoms, 108 k-points): 26 s on 16 vCPUs (Intel Xeon).", "Our DFT code, r²SCAN single point with band energies (4 atoms, 245 k-points, bands at 4 k-points): 8 s on 4 vCPUs (Intel Xeon).", "Our DFT code, r²SCAN DFPT Γ-point phonons, permittivity and Born charges with their ground state (4 atoms, 294 k-points, further k-points of its own for the field's response): 88 s on 16 vCPUs (Intel Xeon).", "pydefect, finite-size charge corrections, 25 runs: 2 to 4 s each on 4 vCPUs, summing to 80 s.", "Its runs, timed or not, include those on the perfect crystal, and the semilocal search for the defect's structures."]}}